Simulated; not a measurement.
{"formula": "RbNbB2O6", "space_group": "Pmn2_1", "property": "spin–orbit splittings at the band edges", "method": {"name": "r²SCAN with spin–orbit coupling", "program": "dft", "known_error": "In our tests on 11 semiconductors with no atom heavier than tellurium, r²SCAN's split-off energies were typically 5% under the measured ones (in Carrier and Wei, arXiv:cond-mat/0403409), while its gaps are usually too narrow, and its spin splittings have had only one test against measurement (Sakano et al., arXiv:1205.3005)."}, "notes": ["The bands, and so the gap, were made self-consistent with spin–orbit coupling, with no atom moved.", "Coordinates of k are in the reciprocal axes of the conventional cell.", "The remaining notes are on the crystal's structure and ground state.", "In a wide-gap oxide of Ti, V, Nb, Ta, Mo or W, the gap in r²SCAN is typically 0 to 15% below the measured edge of absorption, by our tests."], "structure": {"cell": {"a": 7.482, "b": 3.971, "c": 9.471}, "sites": [["Rb", "2a", 0, 0.0467, 0], ["Nb", "2a", 0, 0.3229, 0.3962], ["B", "4b", 0.1652, 0.5172, 0.6837], ["O", "2a", 0, 0.5483, 0.7515], ["O", "2a", 0, 0.8714, 0.3972], ["O", "4b", 0.1811, 0.3862, 0.5525], ["O", "4b", 0.1906, 0.368, 0.2555]], "relaxed_in": "r²SCAN", "starting_structure": "a calculated one from the Materials Cloud three-dimensional crystals database, as copied in the data set Massive Atomic Diversity"}, "values": {"r²SCAN_gap_without_the_coupling_eV": 3.82, "r²SCAN_gap_with_the_coupling_eV": 3.82, "valence_top_at": "zone-boundary point k = (0, 0.5, 0)", "conduction_bottom_at": "near k = (0.04, 0, 0)", "valence_spin_splitting_meV": 0, "valence_spin_splitting_coefficient_α_eV_Å": "under 0.05", "conduction_spin_splitting_meV": 6, "conduction_spin_splitting_coefficient_α_eV_Å": 0.09}, "ground_state": {"method": "r²SCAN", "program": "dft", "energy_above_hull_meV_per_atom": 0, "magnetic_order": "none"}, "notes_on_the_results": {"notes": ["Without the coupling, neither edge is a threefold level that lies clear of the other bands, so no split-off energy is given.", "Spins at the valence edge: the band's two branches lie within 1 meV of each other. Near the zone-boundary point k = (0, 0.5, 0) they have no splitting that is linear in k, or one with a coefficient under 0.05 eV Å. The fit gives about 0.041, which is too small to be resolved here.", "Spins at the conduction edge: the band's two branches lie 6.3 meV apart. The edge lies 0.035 Å⁻¹ from Γ, where time reversal makes them meet, and under 1 meV lower than the band there. Near Γ they part by 2αk, with a linear coefficient α of 0.09 eV Å along [1 0 0] and next to nothing across it. The spins keep mostly to one axis, along [0 1 0]. Their component along it makes up 100% of their squared length, with each direction of k weighted by its splitting squared. Rashba's pattern makes up 46% of the spins' squared length, with the same weights."]}, "run_times": {"this_property": ["r²SCAN+SOC single point with band energies (20 atoms, 36 k-points, with a search for the band edges over many further k-points): 55 s on 16 vCPUs (AMD EPYC)."]}}